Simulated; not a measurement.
{"formula": "CuBS2", "space_group": "I-42d", "property": "barrier to an ion's migration", "of": {"ion": "Cu", "charge": 1, "mechanism": "vacancy", "path": "the easiest"}, "method": {"name": "HSE06 in a supercell, on paths from nudged elastic bands in the learned potential PET-MAD", "program": "The DFT code, with UPET 0.3.1 and ASE 3.30 for the paths", "known_error": "In our tests on 21 barriers of charged defects in insulators, nearly all of them vacancies, HSE06 missed the measured one by 0.16 eV on average and was too low in 17, where r²SCAN missed by 0.13 eV."}, "notes": ["The barrier is the least energy, above the lowest form of one isolated vacancy, at which the hops that were found join into an endless path. The energy to make the vacancy, its binding to other defects, and zero-point motion are left out.", "The supercell has 64 atoms and repeats every 10.0 Å, with the crystal's lattice held. The vacancy is made by removing Cu⁺, against a uniform background charge, so no polaron goes with it. The lattice is r²SCAN's, and HSE06's own could give another barrier. The potential has no notion of charge, so its own energies may be those of another charge.", "The potential's own values and the size corrections come from structures that the learned potential PET-MAD relaxed and DFT didn't. The potential was trained on r²SCAN, and has no notion of charge.", "Each energy has its own size correction, for the strain between the defect and its periodic copies, which the potential finds in a cell of 320 atoms.", "HSE06 samples the supercell's whole zone with one special k-point.", "The search follows a limited number of forms and hops, and can miss a lower path.", "Fixed settings of the search for hops, unless a run says otherwise: BFGS relaxes the defect's forms to 0.015 eV/Å or for 150 steps, whichever comes first. A band starts with 5 to 9 images between its ends, and has springs of 1 eV/Å² and the improved tangent. FIRE moves it to 0.3 eV/Å or for 25 steps, and then, with its top image climbing and looser limits for the others, to 0.04 eV/Å or for 80 steps. A band that passes a resting place is split there. A top image that hasn't settled is then moved on its own, by BFGS. A hop is given up if its ends relax to other places, if over 0.12 eV/Å is left on its top image, or if an atom jumps over 2.2 Å between images. In a larger cell BFGS relaxes each form and saddle to 0.01 eV/Å or for 110 steps, with a saddle kept from moving along its band. Any band still running 120 minutes into the search is stopped, and so is any relaxation at 180 minutes.", "Fixed settings of DFT's correction of a hop: it takes up to 10 quasi-Newton steps, which start from the potential's force constants and move no atom over 0.2 Å. They end once the next is predicted to change the energy by under 0.02 eV, or 0.06 after the last that is allowed, and that change is added. A saddle whose first forces reach 0.15 eV/Å (rms) is also tested by a step off it, if any step is left. HSE06 takes its own such steps after the semilocal functional's, from that one's geometry and force constants wherever it has settled the cell.", "The remaining notes are on the crystal's structure and ground state.", "r²SCAN puts Cu's and Ag's filled d levels too high, so such a compound's gap is typically 0.6 to 1.1 eV too narrow, and can close."], "values": {"barrier_eV": 0.78, "path_crosses_the_crystal": "in all three directions", "hops_calculated_in_DFT": [{"between": "two Cu sites", "length_Å": 3.37, "direction": "along ⟨201⟩", "saddle_above_the_lowest_form_eV": 0.78}], "neighbours_of_the_moving_ion": {"at_the_limiting_saddle": "3 S at 2.14 to 2.33 Å, 1 more S at 2.68 Å and 2 B at 2.72 Å", "nearest_other_atom_there": "S at 2.72 Å", "nearest_S_there_had_they_not_moved": "1.95 to 2.43 Å", "nearest_S_when_it_is_on_its_lattice_site": "4 at 2.26 Å"}, "size_correction_in_the_barrier_eV": 0.0, "by_the_learned_potential_alone": {"barrier_eV": 0.8, "energies_along_the_limiting_hop_without_size_correction_eV": [0.0, 0.2, 0.5, 0.71, 0.8, 0.7, 0.48, 0.19, 0.0], "limiting_hop_bows_by_Å": 0.5}}, "structure": {"cell": {"a": 4.988, "c": 9.041}, "sites": [["Cu", "4a", 0, 0, 0], ["B", "4b", 0, 0, 0.5], ["S", "8d", 0.303, 0.25, 0.125]], "relaxed_in": "r²SCAN", "starting_structure": "a calculated one from the Materials Project"}, "ground_state": {"method": "r²SCAN", "program": "dft", "energy_above_hull_meV_per_atom": 0, "magnetic_order": "none"}, "notes_on_the_results": {"notes": ["For comparison, r²SCAN by the DFT code puts the limiting saddle 0.83 eV above the same form of the vacancy, with the same correction for the cell's size, where HSE06 has 0.78. The semilocal functional's forces were already small for the vacancy and the saddle, which it left as the potential had relaxed them.", "On the vacancy as the potential had relaxed it, HSE06 found forces of 0.25 eV/Å (rms), and took 1 step, which moved atoms by up to 0.03 Å. On the saddle as the potential had relaxed it, HSE06 found forces of 0.25 eV/Å (rms), and took 1 step, which moved atoms by up to 0.04 Å.", "In the supercell the potential has 0.80 eV for the saddle that limits its own easiest path, and on the same structures, with no atom moved, a second potential, PET-OMat, has 0.77 eV."]}, "run_times": {"this_property": ["HSE06 single point, 6 runs: from 10 s (8 atoms, 75 k-points) to 3.0 min (63 atoms, 1 k-point, charged cell) on 16 vCPUs (AMD EPYC), summing to 7.9 min.", "r²SCAN single point, 3 runs: from 3 s (8 atoms, 75 k-points) to 19 s (63 atoms, 1 k-point, charged cell) on 4 vCPUs (AMD EPYC), summing to 39 s.", "The learned potential PET-MAD, relaxations and nudged elastic bands for a vacancy's hops (63 atoms, at least 1 path, minima and saddles relaxed again with 319 atoms): 61 s on 16 vCPUs (AMD EPYC).", "The learned potential PET-MAD, finite-difference Hessian to precondition DFT's steps, 2 runs (63 atoms): 32 to 33 s each on 4 vCPUs (AMD EPYC).", "Together these used 2.5 vCPU-hours."]}}